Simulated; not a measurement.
{"formula": "Sc6CuSn2", "space_group": "P-62m", "property": "magnetic ground state among collinear orders", "method": {"name": "r²SCAN", "program": "dft", "known_error": "On metals with no moment on V to Ni or in an f shell in our tests, it told rightly whether a magnet has a net moment or is an antiferromagnet in 4 of 7, gave moments to 7 of 18 that have no magnetic order, and made weak magnets' moments several times too large. Its competing phases and elements may have used any of our builds. Put on one zero, their energies agreed within 0.13 meV per atom in nine of ten, but about one magnetic run in fifty ended in another state."}, "notes": ["The moments are spins alone, and a site's is that within a sphere whose radius is about 0.4 of its atom's shortest bond.", "A label such as Sc1 counts that element's sites, in the structure's order.", "The values with spin–orbit coupling rest on a further run, with no atom moved and the spins started along c. All the others leave it out.", "The polarisation is averaged over about 0.1 eV.", "r²SCAN can give a metal moments that are too large, or that the real one lacks, and can choose the wrong order."], "caution": "Some of these results are doubtful; see the notes after them.", "values": {"magnetic_order": "ferromagnetic", "kind_of_order_is_decided_in_this_method": true, "net_moment_μB_per_formula_unit": 4.41, "magnetisation_T": 0.25, "site_moments_μB": {"Sc1": 0.46, "Sc2": 0.32, "Cu": 0.05, "Sn": -0.05}, "spin_polarisation_at_fermi_level_percent": 55, "with_spin_orbit": {"sizes_of_spin_moments_μB": {"Sc": {"from": 0.3, "to": 0.45}}, "net_spin_moment_μB_per_formula_unit": 4.23}, "without_it_on_the_same_k_points": {"sizes_of_spin_moments_μB": {"Sc": {"from": 0.3, "to": 0.45}}, "net_spin_moment_μB_per_formula_unit": 4.23}, "list_of_orders": [{"order": "parallel spins", "energy_meV_per_magnetic_atom": 0}, {"order": "spins opposed in 2/3 of the Sc2–Sc2 pairs at 5.26 Å (0.3 μB on only 2/3 of the Sc)", "energy_meV_per_magnetic_atom": 24}, {"order": "parallel spins on Sc1 with the smaller Sc1 opposed (0.3 μB on only 1/6 of the Sc)", "energy_meV_per_magnetic_atom": 56}]}, "structure": {"cell": {"a": 7.863, "c": 3.772}, "sites": [["Sc", "3f", 0.4, 0, 0], ["Sc", "3g", 0.7571, 0, 0.5], ["Cu", "1a", 0, 0, 0], ["Sn", "2d", "1/3", "2/3", 0.5]], "relaxed_in": "r²SCAN", "starting_structure": "a calculated one from the Alexandria database"}, "ground_state": {"method": "r²SCAN", "program": "dft", "energy_above_hull_meV_per_atom": 27}, "notes_on_the_results": {"notes": ["By their coarse meshes of k-points, the list's energies can be several meV off.", "This is the lowest state found from ten collinear starts. The list's distances and energies, per Sc, are from rougher runs with fewer k-points, on the structure relaxed from parallel spins. With the two compared states relaxed and with the full k-points, the best other state lies 17.0 meV per Sc higher. The list leaves out the state without moments, which lies at +73.", "The best other state, which lay at +24 meV per Sc in the rougher runs, has relaxed into a structure that differs from the ground state's by a strain of up to 4.7% and shifts of up to 0.05 Å. A start with parallel spins that is relaxed from there reaches no clearly lower form."]}}